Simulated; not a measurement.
{"formula": "Ba6PtCuAu2", "space_group": "R3", "property": "plasma frequency and Fermi velocity", "method": {"name": "r²SCAN", "program": "The DFT code and BoltzTraP2 26.3.1", "known_error": "In our tests on 28 metals, its plasma frequencies missed the measured ones by 13% in the median and were mostly too high, most of all in the magnets Fe and FeSn, at 1.7 and 2.6 times the measured."}, "notes": ["BoltzTraP2 interpolated the bands from 4790 irreducible k-points. The sums over the Fermi surface are at 300 K, without spin–orbit coupling. The plasma frequency is Drude's, unscreened. All electrons are taken to have one mean free path λ, which isn't calculated. Correlations that make electrons heavier are left out."], "values": {"plasma_frequency_eV": 1.9, "rms_fermi_velocity_1e5_m_per_s": 3.0, "resistivity_times_mean_free_path_1e-16_ohm_m2": 44.0, "lowest_plasma_frequency_eV": 1.73, "highest_plasma_frequency_eV": 2.19, "resistivity_times_mean_free_path_along_best_axis_1e-16_ohm_m2": 35.6, "resistivity_times_mean_free_path_along_worst_axis_1e-16_ohm_m2": 49.9}, "structure": {"cell": {"a": 8.078, "c": 22.607}, "sites": [["Ba", "9b", 0.0025, 0.3503, 0], ["Ba", "9b", 0.0243, 0.6727, 0.8374], ["Pt", "3a", 0, 0, 0.2558], ["Cu", "3a", 0, 0, 0.755], ["Au", "3a", 0, 0, 0.0759], ["Au", "3a", 0, 0, 0.5801]], "relaxed_in": "r²SCAN", "starting_structure": "a calculated one from the Alexandria database"}, "ground_state": {"method": "r²SCAN", "program": "dft", "energy_above_hull_meV_per_atom": 61, "magnetic_order": "none"}, "notes_on_the_results": {"notes": ["The plasma frequency is 1.73 eV in the ab plane and 2.19 along c, with a root mean square of 1.90. On their own k-mesh, these sums have 0.65 states per eV and atom at the Fermi level.", "The resistivity times λ is 49.9 × 10⁻¹⁶ Ω m² in the ab plane and 35.6 along c, with a harmonic mean of 44.0."]}, "run_times": {"this_property": ["r²SCAN single point with band energies, 15 runs (10 atoms, 100 k-points): from 14 s (bands at 36 k-points) to 2.1 min (bands at 1,197 k-points) on 16 vCPUs (AMD EPYC), summing to 18 min.", "BoltzTraP2, band interpolation and Boltzmann transport, 5 runs (10 atoms, 5 bands): from 2 s (36 irreducible k-points) to 18 s (1,948 irreducible k-points) on 4 vCPUs (AMD EPYC), summing to 28 s.", "BoltzTraP2, band interpolation and Boltzmann transport (10 atoms, 5 bands, 4,790 irreducible k-points): 55 s on 32 vCPUs (AMD EPYC).", "Together these used 5.2 vCPU-hours."]}}